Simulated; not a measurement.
{"formula": "Rb2KNaI4", "space_group": "P2/m", "property": "refractive index and optical absorption", "method": {"name": "r²SCAN with spin–orbit coupling, by independent particles, with the shift that would give HSE06's gap without the coupling, and without excitons, local fields or phonons", "program": "dft", "known_error": "In our tests it missed 15 measured gaps of compounds of Tl, Pb or Bi by 0.4 eV on average, mostly too low, and eight refractive indices were 4% too high."}, "notes": ["Each transition is smeared by 0.1 eV, which limits how well an onset is placed.", "The onsets rest on HSE06's gap, which is too narrow in such halides, and leave out excitons, which lower a real edge and so take back part of that error. In our tests on five, that gap lay from 1.5 eV under the measured edge of absorption to 0.3 above it.", "The remaining notes are on the crystal's structure and ground state.", "The gap of a halide in r²SCAN+rVV10 is typically 25 to 35% too narrow, by our tests.", "With spin–orbit coupling a gap in r²SCAN+rVV10 is usually too narrow, so it needn't be nearer the real one than the gap without."], "structure": {"cell": {"a": 8.557, "b": 4.93, "c": 8.643, "beta": 109.13}, "sites": [["Rb", "1a", 0, 0, 0], ["Rb", "1e", 0.5, 0.5, 0], ["K", "1f", 0, 0.5, 0.5], ["Na", "1g", 0.5, 0, 0.5], ["I", "2m", 0.2551, 0, 0.729], ["I", "2n", 0.2697, 0.5, 0.2772]], "relaxed_in": "r²SCAN+rVV10", "starting_structure": "a calculated one from the Alexandria database"}, "values": {"refractive_index_at_long_wavelengths": 1.74, "electronic_permittivity": 3.03, "refractive_index_at_589_nm": 1.78, "birefringence_at_long_wavelengths": 0.004, "birefringence_at_589_nm": 0.004, "abbe_number": 25, "onset_of_direct_absorption_at_1_per_μm_eV": 4.49, "onset_above_band_gap_eV": 0.03, "onset_of_direct_absorption_at_10_per_μm_eV": 5.61, "direct_absorption_at_589_nm_per_μm": 0, "efficiency_of_an_ideal_solar_cell_0.5_μm_thick_by_direct_absorption_percent": 0.0}, "ground_state": {"method": "r²SCAN+rVV10", "program": "dft", "energy_above_hull_meV_per_atom": 17, "magnetic_order": "none"}, "notes_on_the_results": {"notes": ["Every transition is moved up by 0.35 eV, which without the coupling would make the least direct gap 4.77 eV, as in HSE06. The coupling narrows r²SCAN's least direct gap by 0.32 eV, to 4.10 eV, which the shift makes 4.46 eV. It narrows r²SCAN's band gap by 0.32 eV, and the same change turns the 4.77 eV in HSE06 into 4.46 eV.", "The polarisations' onsets lie close together: their spread, from where one reaches 1 per μm to where all do, is 0.01 eV.", "Up to 11 eV, the mean ε₂, smoothed by 0.1 eV, has peaks of 4.9 at 6.7 eV and 4.9 at 8.6 eV.", "Without the coupling, by the same functional and shift, absorption would reach 1 per μm at 4.78 eV, which is 0.01 eV above its band gap of 4.77 eV; the index at 589 nm would be 1.78; the Abbe number would be 26.2; a film's efficiency would be 0.0%."]}, "run_times": {"this_property": ["r²SCAN single point, 2 runs (8 atoms): 12 s (32 k-points) and 22 s (120 k-points) on 4 vCPUs (Intel Xeon).", "r²SCAN single point with band energies, 2 runs (8 atoms, 32 k-points): 9 s (bands at 5 k-points) and 19 s (bands at 68 k-points) on 4 vCPUs (Intel Xeon).", "HSE06 single point (8 atoms, 16 k-points): 13 s on 16 vCPUs (Intel Xeon).", "r²SCAN+SOC single point with band energies (8 atoms, 32 k-points, with a search for the band edges over many further k-points): 10 s on 16 vCPUs (Intel Xeon).", "r²SCAN+SOC single point with independent-particle optics (8 atoms, 45 k-points, 1,215-point k-mesh for the optics, 220 bands): 8.8 min on 16 vCPUs (Intel Xeon).", "r²SCAN single point with independent-particle optics (8 atoms, 45 k-points, 1,215-point k-mesh for the optics, 110 bands): 48 s on 16 vCPUs (Intel Xeon).", "r²SCAN single point with independent-particle optics (8 atoms, 54 k-points, 110 bands, k·p interpolation between the k-points): 71 s on 4 vCPUs (Intel Xeon).", "Together these used 2.8 vCPU-hours."]}}